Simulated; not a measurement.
{"formula": "SrGa2Si2O8", "space_group": "C2/c", "property": "point defect", "of": {"defect": "O vacancy", "site_is_one_of": [["O", "8f", 0.0439, 0.1339, 0.9973], ["O", "8f", 0.059, 0.3743, 0.9977], ["O", "8f", 0.1076, 0.2503, 0.4405], ["O", "8f", 0.1189, 0.0647, 0.3795], ["O", "8f", 0.1356, 0.4568, 0.392], ["O", "8f", 0.1414, 0.1267, 0.6884], ["O", "8f", 0.1474, 0.3712, 0.729], ["O", "8f", 0.2503, 0.3751, 0.0061]]}, "method": {"name": "DD-RSH-CAM supercell at one k-point, with the atoms held where r²SCAN left them after a search in PBEsol, and corrected for its size", "program": "VASP 6.6.1, with our DFT code for the band gap and the permittivities, and pydefect 0.10.1 for the correction", "known_error": "Seven anion vacancies' levels were 0.2 eV from measured ones on average."}, "notes": ["Only the nearest neighbours are listed, so longer bonds may be left out.", "In our tests on nine oxides of Zn, Cd or main-group metals, DD-RSH-CAM's gap was always wider than the measured one, by 0.7 eV on average. So this gap may be too wide, and levels may lie nearer one edge or both than is given.", "The remaining notes are on the crystal's structure and ground state.", "A real form can lie above another if it is made at high pressure or temperature. DFT can also misrank two forms, as r²SCAN puts rutile above anatase, and hcp Co above bcc.", "The gap in r²SCAN is typically 20 to 30% too narrow, by our tests."], "caution": "Some of these results are doubtful; see the notes after them.", "structure": {"cell": {"a": 13.253, "b": 13.169, "c": 8.504, "beta": 99.93}, "sites": [["Sr", "8f", 0.1842, 0.2463, 0.1993], ["Ga", "8f", 0.0799, 0.3735, 0.5242], ["Ga", "8f", 0.1301, 0.0713, 0.8804], ["Si", "8f", 0.0792, 0.1396, 0.508], ["Si", "8f", 0.1444, 0.4215, 0.9021], ["O", "8f", 0.0439, 0.1339, 0.9973], ["O", "8f", 0.059, 0.3743, 0.9977], ["O", "8f", 0.1076, 0.2503, 0.4405], ["O", "8f", 0.1189, 0.0647, 0.3795], ["O", "8f", 0.1356, 0.4568, 0.392], ["O", "8f", 0.1414, 0.1267, 0.6884], ["O", "8f", 0.1474, 0.3712, 0.729], ["O", "8f", 0.2503, 0.3751, 0.0061]], "relaxed_in": "r²SCAN", "starting_structure": "a measured one from the Crystallography Open Database"}, "values": {"host_band_gap_eV": 8.5, "stable_charges": [2, 0], "further_charges_may_be_stable": true, "transition_levels": [{"charges": "+2/0", "above_valence_band_eV": 4.38, "below_conduction_band_eV": 4.13}]}, "ground_state": {"method": "r²SCAN", "program": "our DFT code", "energy_above_hull_meV_per_atom": 19, "magnetic_order": "none"}, "notes_on_the_results": {"notes": ["Charges from +2 to 0 were calculated, in a supercell of 104 atoms whose images lie 11.8 Å apart. There, at one mean-value k-point, away from Γ, VASP relaxed ten defect structures with PBEsol, and then, with r²SCAN, the best at each charge that the defect held. A relaxation stops, often at its first step in the second functional, once it is predicted to gain under 4 meV more in the first or 8 meV in the second, and that gain is counted. One that runs out of steps may have up to 50 meV left. The size correction (after Kumagai and Oba) uses a static permittivity of 5.7 to 10.9 by axis. Of the eight sites that O has, only three were calculated.", "VASP then ran DD-RSH-CAM on three of the defect's structures and on the perfect cell, with the atoms held. Those are the states that were stable in r²SCAN or might become so, and the hybrid hasn't tested any other charge. The valence-band top is the perfect cell's highest level, moved by r²SCAN's step from its k-point to the true top, and the gap of 8.5 eV is DD-RSH-CAM's by our DFT code. DD-RSH-CAM's share of exact exchange falls from 100% at short range to 38% at long range, which is the inverse of the crystal's electronic permittivity, and is half way between at 0.4 Å.", "As the Fermi level rises through the gap, the defect's charge goes from +2 to 0. (+2/0) lies 4.38 eV above the valence-band top and 4.13 eV below the conduction-band bottom. It takes more than one electron at once (negative U), and there the charge +1 lies 0.59 eV higher. No negative state was found to be stable in the gap.", "Counting from the valence-band top, the study from r²SCAN's energies, in HSE06's gap of 5.9 eV, has (+2/0) at 2.32 eV. That puts (+2/0) 3.54 eV below HSE06's conduction-band bottom.", "At a charge of +2, one O atom nearby moves 1.0 Å towards the site, and then has 1 Si at 1.68 Å and 2 Ga at 1.89 to 2.00 Å, while one other O atom moves 0.6 Å. At a charge of 0, its nearest Si (at first 1.64 Å away) moves about 0.25 Å inwards, and its nearest Ga (at first 1.85 Å away) moves about 0.5 Å inwards.", "At a charge of 0, DD-RSH-CAM leaves a force of 0.9 eV/Å, net of any in the perfect cell, on an atom, so that state might gain up to some tenths of an eV by relaxing.", "It didn't settle on every site, so a lower one may have been missed. No run was made at a negative charge, since the search stops where PBEsol shows no level of the defect's own for more electrons, so such a state isn't ruled out.", "The remaining notes are on the crystal's structure and ground state.", "The crystal lies 19 meV per atom above another structure of this formula, one from the Materials Project in space group P2_1/c."]}, "run_times": {"this_property": ["Our DFT code, r²SCAN DFPT permittivity and Born charges with their ground state (52 atoms, 18 k-points, further k-points of its own for the field's response): 54 s on 16 vCPUs (AMD EPYC).", "Our DFT code, RPA@r²SCAN dielectric matrix at one q-point with its ground state (52 atoms, 1 k-point, 3,049 empty bands, 100 eV screening cutoff): 2.6 min on 16 vCPUs (AMD EPYC).", "Our DFT code, DD-RSH-CAM single point (52 atoms, 8 k-points): 4.3 min on 32 vCPUs (Intel Xeon).", "Our DFT code, r²SCAN single point (52 atoms, 18 k-points): 10 s on 16 vCPUs (AMD EPYC).", "Our DFT code, HSE06 single point (52 atoms, 8 k-points): 2.1 min on 32 vCPUs (AMD EPYC).", "Our DFT code, r²SCAN single point with band energies (52 atoms, 36 k-points, bands at 4 k-points): 16 s on 16 vCPUs (AMD EPYC).", "Our DFT code, r²SCAN DFPT Γ-point phonons, permittivity and Born charges with their ground state (52 atoms, 18 k-points, further k-points of its own for the field's response): 3.8 min on 16 vCPUs (AMD EPYC).", "pydefect, finite-size charge corrections, 9 runs: 2 to 4 s each on 4 vCPUs (AMD EPYC), summing to 23 s.", "Its runs, timed or not, include those on the perfect crystal, and the semilocal search for the defect's structures."]}}